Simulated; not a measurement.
{"formula": "Pd4Pt7In", "space_group": "P-1", "property": "orbital make-up of the electronic states", "method": {"name": "r²SCAN, with Löwdin's projections of the states", "program": "our DFT code", "known_error": "In our tests on 61 crystals, our DFT code and VASP agreed within 0.05 eV on a centre and 1 point on a share nine times in ten, but another choice of orbitals often changes a share by 10 to 60% of itself, and typically moves a centre by 0.1 eV, or by 0.3 for an early metal's d and 0.7 for a metal's p."}, "notes": ["Our DFT code projects the states on free atoms' orbitals, made orthogonal by Löwdin's method, and our own script averages over energy, so counts and shares are approximate.", "A shell's centre is the mean energy of the middle 80% of its filled states, over all its element's atoms, and its marks are the means around their 10% and 90% points. Its count includes its share of the bonds, so a formally empty shell has one too.", "Energies are from the Fermi level, and states are counted down to −12 eV, or −17 for In 5s and In 5p. A shell may have gaps between its marks, so its centre is a mean and needn't be a level. Weight in a distant band can pull a mark far out, and the centre too.", "Densities of states are of both spins, and are converged to about 5%, except beside narrow peaks and in dips. Those at the Fermi level are averaged over about 0.1 eV, so beside a steep edge they take in its tail.", "The rest of the states lies in shells that aren't named, such as most elements' outer s, or in no orbital, as between the atoms. Most metals' empty p shells aren't projected on, so their neighbours' counts and shares take in part of that weight.", "These states are calculated without spin–orbit coupling, which would split In 5p and Pt 5d."], "caution": "The crystal's structure or ground state is in some doubt; see the notes after the results.", "structure": {"cell": {"a": 4.826, "b": 5.575, "c": 7.109, "alpha": 91.12, "beta": 103.17, "gamma": 89.97}, "sites": [["Pd", "2i", 0.2232, 0.0022, 0.6678], ["Pd", "2i", 0.2787, 0.7509, 0.3314], ["Pt", "1a", 0, 0, 0], ["Pt", "2i", 0.2262, 0.5029, 0.6634], ["Pt", "2i", 0.2756, 0.2488, 0.3323], ["Pt", "2i", 0.4983, 0.7529, 0.9966], ["In", "1c", 0, 0.5, 0]], "relaxed_in": "r²SCAN", "starting_structure": "a calculated one from the Alexandria database"}, "values": {"filled_shells": {"Pd 4d": {"electrons_per_atom": 9.3, "centre_eV": -2.68, "lower_mark_eV": -5.1, "upper_mark_eV": -0.6}, "Pt 5d": {"electrons_per_atom": 9.0, "centre_eV": -3.14, "lower_mark_eV": -5.5, "upper_mark_eV": -0.6}, "In 5s": {"electrons_per_atom": 1.1, "centre_eV": -7.16, "lower_mark_eV": -9.1, "upper_mark_eV": -2.2}, "In 5p": {"electrons_per_atom": 2.1, "centre_eV": -4.64, "lower_mark_eV": -7.1, "upper_mark_eV": -1.5}}, "states_at_the_fermi_level_per_eV_per_atom": 1.29, "mean_states_per_eV_per_atom_in_ranges_from_the_fermi_level": {"−1.5 to 0 eV": 1.43, "−0.3 to 0 eV": 1.56, "0 to 0.3 eV": 1.02, "0 to 1.5 eV": 0.47}, "shares_at_the_fermi_level_percent": {"Pt 5d": 64, "Pd 4d": 31, "In 5p": 1, "the rest": 5}, "states_at_the_fermi_level_per_eV_per_atom_of_its_element": {"Pd 4d": 1.18, "Pt 5d": 1.41, "In 5s": 0.061, "In 5p": 0.13}}, "ground_state": {"method": "r²SCAN", "program": "our DFT code", "energy_above_hull_meV_per_atom": 60, "magnetic_order": "ferromagnetic", "kind_of_order_is_decided_in_this_method": false}, "notes_on_the_results": {"notes": ["Within 1.5 eV of the Fermi level the density of states, per eV and atom and averaged over about 0.1 eV, is highest (1.62) at −0.25 eV. Within 1.5 eV of the Fermi level it is lowest (0.27) at +1.45 eV.", "The remaining notes are on the crystal's structure and ground state.", "The magnetic order is undecided, since the lowest states are too close to rank with confidence. DFT often gives a metal weak moments that the real one lacks, so this one's may not be real.", "The moments vanish in a run with spin–orbit coupling, so the magnetic order that is given may exist only without it."]}, "run_times": {"this_property": ["Our DFT code, r²SCAN single point with density of states (12 atoms, 280 k-points, 1,680-point k-mesh for the density of states, spin-polarised): 4.5 min on 16 vCPUs (AMD EPYC)."]}}